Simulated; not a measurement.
{"formula": "NiIrSbO6", "space_group": "P4_2nm", "property": "magnetic ordering temperature, exchange couplings and magnons", "method": {"name": "r²SCAN linear response, with a classical Monte Carlo", "program": "The DFT code and UppASD 6.0.2"}, "notes": ["The spins are turned slightly, with all the electrons free to relax, and the energy is mapped on E = −Σ J e·e over pairs of unit vectors, so a positive J favours parallel spins.", "The magnons are from linear spin-wave theory without anisotropy.", "The response leaves out the U with which the crystal was relaxed.", "The Curie–Weiss temperature is much rougher than an ordering temperature, and can have the wrong sign where couplings compete.", "A coupling's neighbours are the number of such pairs that an atom of its first site has, on average.", "An element's sites are numbered as they come in the structure.", "The values leave out spin–orbit coupling.", "The remaining notes are on the crystal's structure and ground state.", "The magnetic orders were compared without spin–orbit coupling, which is strong on Ir, and can change which is lowest.", "r²SCAN+U can choose the wrong magnetic order, or give one to a crystal that really has none."], "caution": "The crystal's structure or ground state is in some doubt; see the notes after the results.", "values": {"neel_temperature_K": 187, "mean_field_temperature_K": 251, "curie_weiss_temperature_K": 28, "model_keeps_the_order": true, "magnon_bandwidth_meV": 113, "fastest_magnon_speed_km_per_s": 17, "mean_spins_with_what_they_induce_μB": {"Ni": 1.93, "Ir": 1.71}, "chief_couplings": [{"pair": "Ni–Ir", "distance_Å": 3.13, "neighbours": 1, "spins": "parallel", "J_meV": 9.5}, {"pair": "Ni–Ir", "distance_Å": 3.58, "neighbours": 2, "spins": "parallel", "J_meV": 12.8}, {"pair": "Ni–Ir", "distance_Å": 3.58, "neighbours": 2, "spins": "opposed", "J_meV": -8.7}, {"pair": "Ni–Ni", "distance_Å": 4.57, "neighbours": 4, "spins": "opposed", "J_meV": -1.3}, {"pair": "Ni–Ni", "distance_Å": 6.47, "neighbours": 2, "spins": "parallel", "J_meV": 3.9}, {"pair": "Ni–Ni", "distance_Å": 6.47, "neighbours": 2, "spins": "parallel", "J_meV": -1.4}, {"pair": "Ir–Ir", "distance_Å": 4.57, "neighbours": 4, "spins": "opposed", "J_meV": -1.4}, {"pair": "Ir–Ir", "distance_Å": 5.68, "neighbours": 4, "spins": "opposed", "J_meV": -1.8}, {"pair": "Ir–Ir", "distance_Å": 5.68, "neighbours": 4, "spins": "parallel", "J_meV": 0.1}, {"pair": "Ir–Ir", "distance_Å": 6.47, "neighbours": 2, "spins": "parallel", "J_meV": -1.4}, {"pair": "Ir–Ir", "distance_Å": 6.47, "neighbours": 2, "spins": "parallel", "J_meV": -0.9}]}, "structure": {"cell": {"a": 4.574, "c": 9.334}, "sites": [["Ni", "2a", 0, 0, 0], ["Ir", "2a", 0, 0, 0.3356], ["Sb", "2a", 0, 0, 0.6685], ["O", "4c", 0.1909, 0.1909, 0.4981], ["O", "4c", 0.1934, 0.1934, 0.1701], ["O", "4c", 0.2015, 0.2015, 0.8314]], "relaxed_in": "r²SCAN+U (U = 2.4 eV on Ni)", "starting_structure": "a calculated one from the Alexandria database"}, "ground_state": {"method": "r²SCAN+U", "program": "dft", "energy_above_hull_meV_per_atom": 34, "magnetic_order": "antiferromagnetic"}, "notes_on_the_results": {"notes": ["In this calculation it is an insulator, with a gap of 0.46 eV. That is judged on a k-mesh, between whose points so narrow a gap may close. The moment on O1 (0.15 μB) counts as induced, and not as a spin. Induced moments are by Hirshfeld's partitioning.", "All of one atom's couplings add up to: Ni +63.3, Ir +66.6 meV. In such a sum each counts as positive where it favours this order. The model fades them out between 7 and 14 Å, and each sum is of the faded ones, though the chief couplings are given whole. In the model, parallel spins lie 29 meV per spin above this order, with the structure held.", "In the model this order is stable against every small turn, so no spiral, canting or other order lies lower.", "The response is on a k-mesh of 75 points, with a smearing of 0.05 eV.", "Moments on 4d and 5d elements, here Ir, often shrink when they're turned far, which this model leaves out.", "With the same couplings, quantum spins that all had one S would have mean-field and Curie–Weiss temperatures (S + 1)/S times as large as these classical ones. But the model's moments differ in size, and if the real spins do too, no such factor holds.", "For Cr, Mn, Fe and Ni, r²SCAN's couplings are usually too strong (judging by Alaei et al., arXiv:2504.15764). Classical spins order too low, which partly hides that in the temperature.", "The remaining notes are on the crystal's structure and ground state.", "The gap with spin–orbit coupling isn't given, since it didn't pass our checks.", "The crystal has moments on Ir, which has no U, and in our tests on such compounds the gap in r²SCAN+U was typically a third of HSE06's."]}, "run_times": {"this_property": ["r²SCAN single point (36 atoms, 36 k-points, spin-polarised, light settings): 48 s on 4 vCPUs (AMD EPYC).", "r²SCAN single point with exchange couplings (36 atoms, 75 k-points, spin-polarised): 20 min on 16 vCPUs (Intel Xeon).", "UppASD, classical Heisenberg Monte Carlo temperature scan with the model's ground state and spin waves (8 spins and 916 couplings per cell, supercells of some thousands of spins): 7.6 min on 2 vCPUs (AMD EPYC).", "Together these used 5.6 vCPU-hours."]}}